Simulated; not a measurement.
{"formula": "Mg2HfSnN4", "space_group": "P2/m", "property": "electric field gradients and quadrupole couplings", "method": {"name": "r²SCAN", "program": "dft", "known_error": "In our tests on 74 crystals, 83 quadrupole couplings of various elements lay typically 10% from the measured ones, and within 25% four times in five, though small ones can be far off."}, "notes": ["The gradients are for atoms at rest. Vzz is the tensor's principal value of largest size. A coupling is the size of eQVzz/h, for the isotope's tabulated quadrupole moment Q (Stone, IAEA, INDC(NDS)-0833, 2021). A site's number counts its element's sites in the structure's order.", "Spin–orbit coupling is left out, which can move the gradients at and beside Hf and Sn. In our tests it moved some heavy elements' by next to nothing, and Bi's in Bi₂Se₃ by over half.", "The remaining notes are on the crystal's structure and ground state.", "The gap in r²SCAN is typically 20 to 30% too narrow, by our tests."], "values": {"sites": {"Mg1": {"Vzz_1e21_V_per_m2": -0.39, "asymmetry": 0.6, "isotope": "25Mg", "quadrupole_coupling_size_MHz": 1.88, "highest_NQR_line_MHz": 0.532}, "Mg2": {"Vzz_1e21_V_per_m2": -0.071, "asymmetry": 0.23, "isotope": "25Mg", "quadrupole_coupling_size_MHz": 0.342, "highest_NQR_line_MHz": 0.102}, "Hf": {"Vzz_1e21_V_per_m2": 8.25, "asymmetry": 0.51, "isotope": "177Hf", "quadrupole_coupling_size_MHz": 673, "highest_NQR_line_MHz": 140}, "Sn": {"Vzz_1e21_V_per_m2": 3.33, "asymmetry": 0.46}, "N1": {"Vzz_1e21_V_per_m2": 3.09, "asymmetry": 0.01, "Vzz_axis": "along its bonds to Mg and Sn", "isotope": "14N", "quadrupole_coupling_size_MHz": 1.52, "highest_NQR_line_MHz": 1.15}, "N2": {"Vzz_1e21_V_per_m2": -3.53, "asymmetry": 0.39, "Vzz_axis": "along its bonds to Hf and Mg", "isotope": "14N", "quadrupole_coupling_size_MHz": 1.74, "highest_NQR_line_MHz": 1.48}}}, "structure": {"cell": {"a": 5.483, "b": 3.174, "c": 5.492, "beta": 109.88}, "sites": [["Mg", "1a", 0, 0, 0], ["Mg", "1e", 0.5, 0.5, 0], ["Hf", "1f", 0, 0.5, 0.5], ["Sn", "1g", 0.5, 0, 0.5], ["N", "2m", 0.2412, 0, 0.7411], ["N", "2n", 0.2554, 0.5, 0.2601]], "relaxed_in": "r²SCAN", "starting_structure": "a calculated one from the Alexandria database"}, "ground_state": {"method": "r²SCAN", "program": "dft", "energy_above_hull_meV_per_atom": 82, "magnetic_order": "none"}, "notes_on_the_results": {"notes": ["By Löwdin's projections, N1's p orbital along the axis of Vzz holds 1.44 electrons, and the two across it 1.58 each on average; N2's p orbital along the axis of Vzz holds 1.65 electrons, and the two across it 1.49 each on average. These counts move charge from anions to cations, so they compare only between sites with like neighbours, and to about 0.03 electron. In our tests an imbalance of under 0.2 electron followed the gradient poorly."]}, "run_times": {"this_property": ["r²SCAN single point with electric field gradients (8 atoms, 420 k-points): 14 s on 4 vCPUs (AMD EPYC).", "r²SCAN single point (8 atoms, 420 k-points): 17 s on 4 vCPUs (AMD EPYC).", "Together these used 2.1 vCPU-minutes."]}}